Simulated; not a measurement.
{"material": "amorphous Zn₄₅In₃₉W₁₆ oxide", "nominal_atomic_percent": {"In": 15.51, "O": 60.24, "W": 6.36, "Zn": 17.89}, "how_its_cells_were_made": "The learned potential PET-MAD-S 1.6 cooled 6 melts of about 100 atoms (starting temperature 2900 to 3400 K) at 63 to 220 K/ps, with its pressure corrected to DFT's, to 45% of their starting temperature, and then to 300 K in a few ps. VASP, in r²SCAN+rVV10 without spin, then relaxed each glass's atoms and volume at 0 K. Springs kept the hot anions from pairing. So fast a quench leaves more disorder than a real glass has, and the composition may really crystallise or unmix.", "cell": "Number 6 of 6. One cell's values scatter about the glass's.", "atoms_in_the_cell": {"In": 16, "O": 60, "W": 6, "Zn": 18}, "structure": {"method": "A learned potential's quench, last relaxed in r²SCAN+rVV10 by our DFT code.", "cubic_cell_side_angstrom": 10.85, "positions_angstrom": {"In": [[1.33, 3.77, 10.48], [8.73, 1.28, 0.79], [10.09, 4.04, 2.21], [3.11, 4.51, 7.79], [7.51, 7.0, 1.86], [10.17, 7.14, 4.25], [5.83, 1.9, 9.28], [1.95, 5.79, 2.46], [7.45, 1.52, 4.11], [1.68, 9.04, 2.06], [7.56, 4.42, 10.45], [1.27, 3.82, 5.21], [4.57, 7.69, 2.34], [6.25, 4.55, 7.48], [4.53, 4.46, 3.97], [7.06, 7.5, 9.64]], "O": [[9.18, 7.99, 2.67], [7.41, 3.46, 5.97], [7.81, 8.85, 8.24], [3.33, 3.62, 5.44], [9.04, 5.6, 5.26], [7.49, 3.28, 8.69], [4.59, 5.71, 6.98], [6.3, 5.68, 9.26], [8.55, 6.28, 10.83], [4.75, 3.07, 7.88], [0.88, 1.01, 9.76], [6.18, 0.05, 4.63], [2.34, 9.1, 9.69], [1.84, 0.21, 1.65], [2.82, 7.36, 1.16], [4.23, 0.34, 9.03], [3.41, 9.22, 3.38], [0.52, 5.38, 0.9], [8.29, 5.23, 2.71], [7.45, 8.67, 0.43], [9.55, 1.2, 8.09], [3.77, 0.31, 5.85], [4.06, 1.5, 2.68], [3.02, 5.0, 9.92], [0.78, 10.39, 4.62], [0.76, 6.6, 9.14], [5.59, 8.78, 6.07], [6.23, 3.27, 3.52], [7.12, 0.91, 2.13], [1.19, 7.61, 3.48], [10.39, 9.06, 8.29], [8.89, 3.28, 0.68], [10.82, 7.7, 6.15], [6.36, 8.56, 2.85], [6.94, 0.59, 10.44], [1.33, 5.25, 6.82], [6.79, 0.77, 7.67], [9.46, 10.53, 10.63], [0.28, 8.55, 0.54], [2.09, 2.62, 7.68], [1.38, 2.13, 3.65], [5.6, 6.16, 1.3], [4.56, 9.72, 0.7], [0.72, 2.8, 1.37], [5.75, 3.29, 0.18], [3.63, 6.36, 3.77], [8.49, 8.46, 5.61], [9.06, 6.42, 7.87], [5.01, 8.36, 9.03], [2.91, 2.33, 0.27], [6.32, 5.6, 4.62], [9.05, 0.61, 5.21], [0.08, 2.25, 5.85], [8.93, 3.06, 3.84], [3.27, 4.1, 2.2], [1.12, 0.15, 7.31], [10.84, 3.49, 8.92], [10.0, 0.82, 2.69], [2.76, 8.25, 6.57], [0.4, 5.03, 3.73]], "W": [[7.82, 4.6, 4.44], [4.03, 9.64, 9.84], [9.27, 8.12, 7.24], [2.38, 1.89, 1.93], [10.63, 0.99, 4.38], [0.52, 1.6, 8.13]], "Zn": [[0.36, 9.9, 9.89], [10.41, 6.79, 10.75], [4.45, 4.73, 0.5], [9.34, 9.14, 1.14], [8.1, 10.68, 9.01], [5.66, 10.6, 6.57], [4.65, 7.55, 6.98], [6.86, 8.96, 4.66], [3.67, 2.01, 6.58], [2.26, 6.84, 10.28], [8.16, 2.11, 7.18], [6.48, 10.14, 1.25], [5.73, 2.33, 1.84], [2.22, 10.07, 6.12], [1.37, 7.25, 7.4], [2.76, 7.82, 4.71], [4.35, 10.83, 3.97], [10.6, 5.17, 8.06]]}}, "density": {"method": "The volume that VASP's r²SCAN+rVV10 gave after the learned potential's quench.", "known_error": "It was 4% from the measured density (root mean square) in 45 oxide glasses and dense films.", "g_per_cm3": 6.6}, "thermal_conductivity": {"method": "Calculated by the harmonic theory of Allen and Feldman, in r²SCAN+rVV10 without spin, by our plane-wave PAW DFT code. That relaxed the cell's atoms again at its volume, to 0.003 eV/Å, and found its force constants by perturbation theory, at 500 eV and Γ. They were interpolated to 4×4×4 wavevectors, with the long-ranged forces of the Born charges. A mode's diffusivity sums its couplings to the others by the heat flux, and we gave that sum's delta function a Gaussian's standard deviation of 0.96 meV, which is four spacings of the lower half of the modes. The modes have Bose–Einstein statistics, and the structure is frozen at every temperature. Anharmonicity, the long free paths of sound waves, any electrons' heat and a film's interfaces are left out.", "known_error": "It usually reads low, and it failed its check on films. For about 55 bulk oxide glasses at room temperature, it gave a median 0.8 of the measured value, and 0.65 to 1.1 for eight in ten. About a quarter of those were measured as diffusivities, which we multiplied by our own heat capacities. For 19 oxide and nitride films the median was 0.8 too, but that range was 0.5 to 1.6, and it predicted the changes between one laboratory's films no better than assuming none. In–Zn and In–Ga–Zn oxides read 0.45 to 0.75, and no oxide of Hf or Zr could be checked. Other temperatures are nearly unchecked, and the cold values can be much lower still, as Si₃N₄'s was at 100 K.", "at_300_k_w_per_m_k": 0.691, "along_x_y_and_z_at_300_k_w_per_m_k": [0.709, 0.678, 0.685], "by_temperature_w_per_m_k": {"100 K": 0.413, "150 K": 0.528, "200 K": 0.604, "250 K": 0.656, "300 K": 0.691, "400 K": 0.733, "500 K": 0.756, "600 K": 0.77}}, "dielectric_response": {"method": "Perturbation theory in r²SCAN+rVV10 by our DFT code, on a shifted 2×2×2 mesh, with the ions' part from the harmonic modes at Γ. One soft mode can dominate that part in a cell.", "known_error": "These weren't themselves checked against measurements. In 356 oxide cells both constants were a median 2% above those of a method in VASP, whose static constant erred by about 25% against measured oxides. That one was 1.6 to 1.8 times too high for five of nine films with much La or Zr, and only 0.4 to 0.6 of the four highest measured constants, those of Nb₂O₅, SrTa₂O₆, LaLuO₃ and a bismuth borate.", "electronic_dielectric_constant": 4.33, "static_dielectric_constant": 17.2, "mean_born_charges_e": {"In": 3.27, "O": -2.1, "W": 5.59, "Zn": 2.23}}, "notes_on_the_results": {"remarks": ["2 of the 6 melts showed Bragg peaks at first, and ended amorphous only when cooled again, faster."]}, "run_times": ["r²SCAN+rVV10 relaxation, perturbation theory with a field and Allen–Feldman sums in our DFT code (100 atoms): 639 s on 16 vCPUs (AMD EPYC)."]}